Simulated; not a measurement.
{"formula": "Sr3MoO6", "space_group": "P2_1/c", "property": "relaxed structure and formation energy", "method": {"name": "r²SCAN", "program": "dft", "known_error": "On oxides and halides in our tests, it missed measured formation enthalpies by 0.07 eV per atom and volumes by 1% on average. Its competing phases and elements may have used any of our builds. Put on one zero, their energies agreed within 0.13 meV per atom in nine of ten, but about one magnetic run in fifty ended in another state."}, "notes": ["A learned potential took the relaxation's first steps, and DFT finished it. No distortion of lower symmetry was looked for, except any that an order of spins or orbitals brings, so the crystal may be unstable against one.", "The hull is built from a list of measured and predicted phases of these elements, in the same method. Most of those were relaxed by a learned potential and then loosely by DFT, which in a few left the potential's cell as it was.", "In our tests the cohesive energies of 22 transition metals missed by 0.4 eV per atom on average, and a compound carries its elements' errors in proportion.", "A label such as Sr1 counts that element's sites, in the structure's order.", "The formation energy is relative to fcc Sr (ferromagnetic in r²SCAN, unlike the real metal; the moments lower that metal by about 8 meV per Sr atom), bcc Mo and O₂ molecules.", "The gap in r²SCAN is typically 20 to 30% too narrow, by our tests."], "structure": {"cell": {"a": 5.809, "b": 6.07, "c": 10.154, "beta": 124.84}, "sites": [["Sr", "2a", 0, 0, 0], ["Sr", "4e", 0.2598, 0.0532, 0.7453], ["Mo", "2d", 0.5, 0, 0.5], ["O", "4e", 0.1805, 0.0465, 0.2828], ["O", "4e", 0.2752, 0.6727, 0.0449], ["O", "4e", 0.3989, 0.2369, 0.0646]], "relaxed_in": "r²SCAN", "before_relaxation": {"source": "a calculated one from the Alexandria database", "space_group": "P2_1/c", "cell": {"a": 5.875, "b": 6.136, "c": 10.277, "beta": 124.77}, "sites": [["Sr", "2a", 0, 0, 0], ["Sr", "4e", 0.2595, 0.0521, 0.7448], ["Mo", "2d", 0.5, 0, 0.5], ["O", "4e", 0.1778, 0.0486, 0.2821], ["O", "4e", 0.2751, 0.674, 0.0456], ["O", "4e", 0.3995, 0.2362, 0.0664]]}}, "values": {"formation_energy_eV_per_atom": -2.86, "energy_above_hull_meV_per_atom": 13, "cohesive_energy_eV_per_atom": 5.67, "band_gap_eV": 2.7, "gap_is_direct": false, "least_direct_gap_eV": 2.87, "density_g_per_cm3": 5.14, "volume_Å3_per_atom": 14.69, "magnetic_order": "none", "dimensions_of_bonding": 3, "is_polar": false, "nearest_neighbours_Å": {"Mo–O": 1.92, "Sr–O": 2.42}, "neighbours": {"Sr1": "6 O (2 at 2.42, 2 at 2.45 and 2 at 2.48 Å) [SrO₆ octahedron, angles 85 to 95°]", "Sr2": "8 O at 2.48 to 3.07 Å [1 more O at 3.48 Å]", "Mo": "6 O (2 at 1.92, 2 at 1.93 and 2 at 1.94 Å) [MoO₆ octahedron]", "O1": "1 Mo at 1.93 Å and 3 Sr (1 at 2.45, 1 at 2.48 and 1 at 2.54 Å)", "O2": "1 Mo at 1.92 Å and 4 Sr (2 at 2.42 to 2.50 and 2 at 2.83 to 2.90 Å)", "O3": "1 Mo at 1.94 Å and 4 Sr (3 at 2.48 to 2.71 and 1 at 3.07 Å)"}, "shortest_distances_of_other_pairs_Å": {"Sr–Sr": 3.4, "Sr–Mo": 3.44}, "lowest_mixture_of_other_formulas": [{"formula": "SrMoO4", "space_group": "I4_1/a", "share_of_atoms": 0.6, "formation_energy_eV_per_atom": -2.772, "structure_is_from": "the Materials Project"}, {"formula": "SrO", "space_group": "Fm-3m", "share_of_atoms": 0.4, "formation_energy_eV_per_atom": -2.976, "structure_is_from": "the Materials Project"}], "energy_above_that_mixture_meV_per_atom": -7}, "notes_on_the_results": {"notes": ["Through its 6 O, Sr1 shares faces with 2 Sr, edges with 4 Sr, and corners with 2 Sr (Sr–O–Sr 106°) and 6 Mo. Through its 8 O, Sr2 shares faces with 1 Sr and 1 Mo, edges with 6 Sr and 2 Mo, and corners with 7 Sr and 1 Mo. Through its 6 O, Mo shares faces with 2 Sr, edges with 4 Sr, and corners with 8 Sr.", "The crystal lies 13 meV per atom above another structure of this formula, one built by analogy with a form of Sr₃WO₆, in space group P1. That structure has a formation energy of −2.873 eV per atom and 14.2 Å³ per atom, and is listed with 60 atoms in its primitive cell. On its own mesh of k-points, that structure's gap is 2.6 eV in r²SCAN.", "No moments survive from a start with parallel spins.", "The band gap is indirect, from the zone-boundary point k = (0, 0.5, 0.5) to Γ. The least direct gap lies at Γ. Here k is in the reciprocal axes of the conventional cell."]}, "run_times": {"relaxation_and_ground_state": ["The learned potential PET-MAD, first guess at the structure, which DFT may not use (20 atoms): 11 s on 4 vCPUs (Intel Xeon).", "r²SCAN single point (20 atoms, 36 k-points, spin-polarised): 20 s on 4 vCPUs (AMD EPYC).", "r²SCAN single point (20 atoms, 140 k-points): 10 s on 16 vCPUs (AMD EPYC).", "r²SCAN relaxation (20 atoms, 36 k-points, 4 steps): 8 s on 16 vCPUs (AMD EPYC).", "r²SCAN single point with band energies, 2 runs (20 atoms, 36 k-points): 11 s (bands at 97 k-points) and 11 s (bands at 61 k-points) on 16 vCPUs (AMD EPYC).", "r²SCAN single point with band energies (20 atoms, 36 k-points, bands at 15 k-points): 10 s on 4 vCPUs (AMD EPYC).", "Together these used 13 vCPU-minutes."]}}